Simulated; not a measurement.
{"material": "amorphous In₅₆Al₂₄Si₂₀ oxide", "family": "amorphous oxide semiconductors", "design": {"base": "In", "second": "Al", "second_percent": 24, "third": "Si", "third_percent": 20, "fourth": null, "fourth_percent": 0}, "nominal_atomic_percent": {"Al": 9.23, "In": 21.54, "O": 61.54, "Si": 7.69}, "method": "One cell of this glass, which learned potentials quenched from the melt and DFT then relaxed. One cell's values scatter about the glass's. Springs kept the hot anions from pairing. So fast a quench leaves more disorder than a real glass has, and the composition may really crystallise or unmix. VASP then calculated the cells in r²SCAN+rVV10 at one k-point, without spin. A cell counts as relaxed if no force is over 0.15 eV/Å. A learned potential proposes how the ions follow a strain or a field, and directions in which it slides are pinned. That can leave one cell's modulus a fifth too high. The moduli are Voigt's averages, an upper bound. Neighbours are counted within 1.32 times the cation's usual distance to its three nearest anions, and their means are over the cations. The mean bond length averages each kind of bond's median. The formation energy is from the elements' crystals and molecules, whose runs had their own cutoff and k-meshes, with no correction. The electrons' responses are plain r²SCAN's. The spectrum is of independent electrons on a finer mesh, with the empty bands raised by HSE06's shift. Tauc's line is fitted where α is 30,000 to 200,000 per cm, and no gap is given where it ends well below the cells' lowest transitions. The index is at 633 nm, from ε∞ in a finite field, with that spectrum's dispersion.", "check_against_measurements": {"summary": "Against measurements on dense films and bulk glasses of oxides and oxynitrides, this method's mean error, and its root-mean-square error in a change, were: density 1% low and 5% (45 cases); Young's modulus 18% low and 21% (29 cases); index 1% high and 3% (34 cases); dielectric constant κ 3% low and 37% (76 cases); Tauc gap 13% low and 23% (31 cases, and 1 with no value). Over amorphous materials of all sorts, they were 1% high and 2% for 50 bond lengths, and 1% high and 13% for 53 coordination numbers. No formation energy or thermal conductivity was compared.", "properties": {"density": {"bar": "met", "least_change_taken_as_resolved": "12%"}, "Young's modulus": {"bar": "missed, with an error in a change of 21% (23% among films), against a bar of 11% and 64% for predicting no change", "least_change_taken_as_resolved": "26%"}, "refractive index": {"bar": "missed, with an error in a change of 4.1% among films, against a bar of 3.5% and 19% for predicting no change", "least_change_taken_as_resolved": "7%"}, "dielectric constant κ": {"bar": "missed, with an error in a change of 37% (45% among films), against a bar of 15% and 90% for predicting no change", "least_change_taken_as_resolved": "57%"}, "mean bond length": {"bar": "missed, with an error in a change of 2.7% among films, against a bar of 2% and 22% for predicting no change", "least_change_taken_as_resolved": "4%"}, "mean coordination number": {"bar": "missed, with an error in a change of 13% (15% among films), against a bar of 10% and 69% for predicting no change", "least_change_taken_as_resolved": "17%"}}}, "atoms_in_the_cell": {"Al": 9, "In": 21, "O": 61, "Si": 8}, "density_g_per_cm3": 5.088, "youngs_modulus_gpa": 88.257, "mean_coordination": 4.921, "mean_bond_length_angstrom": 1.99, "formation_energy_ev_per_atom": -2.376, "static_dielectric_constant": 11.297, "refractive_index": 1.864, "bulk_modulus_gpa": 90.194, "shear_modulus_gpa": 33.008, "electronic_dielectric_constant": 3.361, "hse06_gap_between_levels_at_gamma_ev": 2.878, "failures": [], "structure_from_the_learned_potential": {"cubic_cell_side_angstrom": 10.817, "positions_angstrom": {"Al": [[10.259, 8.909, 5.137], [5.85, 2.779, 7.036], [5.92, 9.202, 3.606], [9.653, 5.446, 7.525], [5.853, 8.074, 8.513], [9.37, 4.66, 2.721], [1.488, 6.623, 6.209], [8.449, 9.507, 9.644], [1.33, 3.532, 6.96]], "In": [[0.596, 2.718, 3.737], [7.323, 7.037, 5.584], [0.99, 0.351, 6.435], [3.619, 8.104, 2.018], [7.919, 3.71, 5.129], [2.918, 4.466, 1.489], [9.794, 6.765, 0.203], [1.196, 1.396, 9.76], [3.797, 9.276, 5.724], [9.944, 10.485, 1.933], [4.37, 5.733, 6.514], [4.3, 2.538, 3.727], [3.879, 3.055, 9.33], [4.474, 0.556, 0.902], [5.986, 5.843, 2.998], [7.892, 10.559, 5.528], [0.668, 7.375, 2.874], [6.454, 3.247, 1.207], [6.917, 8.343, 1.025], [3.408, 9.697, 8.993], [9.263, 2.259, 8.287]], "O": [[0.535, 10.524, 0.195], [5.867, 9.878, 5.301], [5.446, 2.662, 5.361], [0.546, 7.934, 0.732], [7.411, 10.26, 3.315], [7.873, 0.107, 8.634], [10.186, 8.997, 3.338], [9.834, 6.256, 2.289], [6.131, 0.21, 10.534], [5.838, 7.285, 6.998], [5.438, 9.813, 8.257], [1.949, 9.296, 2.503], [10.182, 2.522, 10.174], [2.948, 9.154, 0.206], [8.642, 1.308, 1.933], [10.46, 3.896, 7.479], [2.209, 10.449, 4.788], [0.5, 7.31, 4.948], [0.756, 0.821, 2.863], [7.839, 1.668, 4.495], [5.554, 1.599, 8.302], [2.133, 4.985, 6.331], [7.082, 8.395, 9.675], [7.647, 2.859, 7.087], [6.901, 7.667, 3.198], [5.104, 6.863, 0.955], [8.719, 9.347, 0.58], [4.837, 4.073, 7.693], [10.413, 3.608, 1.78], [8.606, 8.566, 5.795], [7.782, 6.312, 0.485], [7.48, 3.817, 10.367], [3.193, 0.76, 9.978], [3.052, 7.4, 6.471], [1.211, 2.307, 5.704], [3.444, 0.734, 2.752], [9.963, 10.746, 5.358], [10.741, 0.805, 8.187], [6.048, 1.638, 2.498], [6.002, 5.848, 9.478], [4.31, 7.615, 9.307], [4.611, 2.656, 0.387], [4.887, 4.251, 2.401], [3.595, 5.143, 10.361], [4.4, 8.247, 3.975], [0.038, 5.145, 10.426], [8.607, 5.517, 6.117], [8.613, 5.73, 8.897], [5.978, 5.449, 5.052], [2.442, 6.384, 2.26], [5.316, 9.498, 1.861], [2.484, 3.441, 3.278], [2.121, 2.78, 8.333], [0.388, 9.056, 6.774], [9.844, 3.949, 4.261], [0.227, 6.681, 7.617], [1.672, 3.153, 0.312], [1.366, 8.711, 9.18], [7.601, 4.365, 2.81], [2.881, 10.421, 7.204], [9.669, 8.425, 9.025]], "Si": [[2.076, 10.737, 3.214], [0.166, 8.274, 8.135], [7.501, 1.045, 3.022], [0.112, 3.685, 0.238], [6.234, 0.283, 8.947], [4.653, 6.336, 10.268], [7.481, 5.378, 9.97], [1.325, 9.119, 0.014]]}}, "structure_relaxed_by_dft": {"cubic_cell_side_angstrom": 10.795, "positions_angstrom": {"Al": [[10.238, 8.904, 5.126], [5.822, 2.779, 7.038], [5.939, 9.187, 3.608], [9.641, 5.436, 7.511], [5.846, 8.056, 8.477], [9.348, 4.636, 2.721], [1.488, 6.625, 6.198], [8.434, 9.501, 9.61], [1.331, 3.53, 6.953]], "In": [[0.575, 2.703, 3.752], [7.325, 7.033, 5.547], [0.999, 0.355, 6.43], [3.622, 8.091, 2.036], [7.857, 3.716, 5.127], [2.895, 4.463, 1.498], [9.772, 6.734, 0.18], [1.196, 1.371, 9.74], [3.806, 9.276, 5.712], [9.897, 10.48, 1.931], [4.369, 5.731, 6.492], [4.276, 2.537, 3.728], [3.858, 3.057, 9.322], [4.476, 0.551, 0.907], [5.979, 5.827, 2.979], [7.89, 10.574, 5.554], [0.651, 7.364, 2.866], [6.46, 3.22, 1.206], [6.907, 8.328, 1.017], [3.404, 9.674, 8.97], [9.231, 2.252, 8.285]], "O": [[0.54, 10.502, 0.211], [5.864, 9.901, 5.284], [5.433, 2.642, 5.36], [0.54, 7.899, 0.721], [7.433, 10.235, 3.308], [7.856, 0.112, 8.586], [10.164, 8.991, 3.329], [9.813, 6.229, 2.272], [6.137, 0.198, 10.512], [5.836, 7.275, 6.958], [5.431, 9.796, 8.221], [1.935, 9.274, 2.469], [10.157, 2.497, 10.164], [2.96, 9.107, 0.207], [8.583, 1.331, 1.895], [10.435, 3.879, 7.466], [2.183, 10.393, 4.771], [0.485, 7.297, 4.939], [0.735, 0.819, 2.854], [7.829, 1.675, 4.484], [5.522, 1.603, 8.298], [2.128, 4.987, 6.331], [7.066, 8.387, 9.645], [7.619, 2.837, 7.08], [6.915, 7.646, 3.21], [5.096, 6.858, 0.945], [8.698, 9.347, 0.568], [4.814, 4.078, 7.68], [10.404, 3.587, 1.789], [8.588, 8.575, 5.808], [7.753, 6.303, 0.485], [7.469, 3.799, 10.329], [3.194, 0.742, 9.967], [3.052, 7.406, 6.454], [1.238, 2.303, 5.697], [3.43, 0.723, 2.751], [9.955, 10.745, 5.349], [10.703, 0.784, 8.175], [6.01, 1.62, 2.513], [5.982, 5.838, 9.45], [4.296, 7.599, 9.26], [4.633, 2.641, 0.374], [4.868, 4.242, 2.395], [3.569, 5.134, 10.343], [4.426, 8.215, 3.982], [0.06, 5.12, 10.406], [8.588, 5.514, 6.113], [8.607, 5.729, 8.888], [5.989, 5.413, 5.034], [2.438, 6.374, 2.275], [5.322, 9.487, 1.872], [2.46, 3.417, 3.265], [2.107, 2.767, 8.324], [0.407, 9.042, 6.752], [9.793, 3.924, 4.269], [0.233, 6.671, 7.608], [1.682, 3.119, 0.32], [1.365, 8.711, 9.165], [7.58, 4.353, 2.78], [2.894, 10.431, 7.188], [9.646, 8.416, 8.995]], "Si": [[2.056, 10.711, 3.2], [0.173, 8.265, 8.116], [7.475, 1.045, 3.019], [0.121, 3.658, 0.245], [6.218, 0.285, 8.92], [4.629, 6.327, 10.24], [7.458, 5.365, 9.944], [1.332, 9.095, 0.033]]}}, "run_times": ["melt and quench on the learned potential PET-MAD-S 1.6 (with VASP's single points, to correct its pressure), 6 runs (96 to 99 atoms): 2,332 to 4,196 s each on 16 vCPUs (AMD EPYC, Intel Xeon).", "r²SCAN+rVV10 relaxation in VASP, 6 runs (96 to 99 atoms): 728 to 4,050 s each on 16 vCPUs (AMD EPYC, Intel Xeon).", "r²SCAN response to a field in VASP, 4 runs (96 to 99 atoms): 1,357 to 3,162 s each on 16 vCPUs (AMD EPYC, Intel Xeon).", "r²SCAN+rVV10 force constants in VASP, 4 runs (96 to 99 atoms): 446 to 1,304 s each on 16 vCPUs (AMD EPYC).", "r²SCAN+rVV10 elastic constants in VASP, 6 runs (96 to 99 atoms): 1,106 to 1,708 s each on 16 vCPUs (AMD EPYC, Intel Xeon).", "HSE06 levels in VASP, 4 runs (96 to 99 atoms): 187 to 370 s each on 16 vCPUs (AMD EPYC).", "r²SCAN optical spectrum in VASP, 4 runs (96 to 99 atoms): 856 to 1,645 s each on 16 vCPUs (AMD EPYC, Intel Xeon)."]}